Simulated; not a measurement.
{"formula": "HfNbRu2", "space_group": "Fm-3m", "property": "optical response and colour of a metal", "method": {"name": "r²SCAN", "program": "dft", "known_error": "In our tests on 21 metals, its reflectance near 633 nm missed the measured one by 4 percentage points in the median, but by 19 to 28 in copper, TiN and AuAl₂, and in an earlier test by 38 in VN."}, "notes": ["The spectrum is that of independent particles, without local fields or spin–orbit coupling. The free electrons' damping isn't calculated, but taken as 0.1 eV. The transitions between bands are smeared by 0.1 eV, and their lifetimes, which would smooth peaks and dips, are left out.", "A reflectance is a flat surface's at normal incidence, and the colour is that of its mirror reflection in daylight. They and ε are means over polarisations. The film is free-standing and has that mean ε, and the sunlight is AM1.5G. The sphere is far smaller than the wavelength, and a value for a range is a mean over photon energy. The dip is the lowest clear local minimum from 390 to 750 nm, and its place is only rough.", "These are the figures of the magnetic order that is given, and can change much with that order. The plasma energy and colour can be far off if the moments are false.", "The lowest plasmon is taken as the first energy at which ε₁ rises through zero with an ε₂ under 2, or under 5 if that zero is sharp. The strongest peak of energy loss can lie far higher. Over 8 eV ε₁ often grazes zero, so the plasmon can be many eV wide, and another zero could have counted. Its energy hasn't been tested against measurement."], "caution": "The crystal's structure or ground state is in some doubt; see the notes after the results.", "values": {"unscreened_plasma_energy_of_free_electrons_eV": 4.87, "lowest_plasmon_eV": 14.95, "interband_onset_eV": null, "reflectance_percent": {"450 nm": 53, "550 nm": 53, "633 nm": 51, "650 nm": 51}, "permittivity_at_633_nm": {"ε1": 13, "ε2": 23}, "dip_in_reflectance": {"wavelength_nm": 740, "reflectance_percent": 47}, "interband_ε2": {"0.5 eV": 76, "0.75 eV": 36, "1 eV": 20, "1.25 eV": 20, "1.5 eV": 19, "2 eV": 24, "3 eV": 26, "5 eV": 13}, "colour_CIELAB": {"L*": 78, "a*": 0, "b*": -1, "C*": 1}, "sunlight_absorbed_by_an_opaque_piece_percent": 43, "daylight_through_a_10_nm_film_percent": 17, "absorption_of_a_small_sphere_in_water_um2_per_um3": {"400 to 700 nm": 8.2, "700 to 1350 nm": 5.8}, "mean_interband_ε2_from_800_to_2500_nm": 30}, "structure": {"cell": {"a": 6.387}, "sites": [["Hf", "4a", 0, 0, 0], ["Nb", "4b", 0.5, 0.5, 0.5], ["Ru", "8c", 0.25, 0.25, 0.25]], "relaxed_in": "r²SCAN", "starting_structure": "a calculated one from the Materials Project"}, "ground_state": {"method": "r²SCAN", "program": "dft", "energy_above_hull_meV_per_atom": 62, "magnetic_order": "ferromagnetic", "kind_of_order_is_decided_in_this_method": false}, "notes_on_the_results": {"notes": ["The mean ε₁ first rises through zero at 1.20 eV, but with an ε₂ of 21 that is too damped to count as a plasmon. The lowest zero that is sharp, or has little loss, is the plasmon at 14.95 eV.", "Up to 8 eV, the mean ε₂ of the transitions between bands has a local peak of 28 at 3.2 eV. It is already over 1 at 0.3 eV, the lowest energy that is looked at, so no onset is given. A clear window, in which it stays under 1 just above the plasmon, is looked for only where the plasmon lies under 5 eV.", "Between 0.5 and 5 eV, a small sphere of it in water absorbs with its most prominent peak at 1.53 eV, where its cross-section for each volume is 6.7 μm² per μm³ and ε is 6.5 + 19i. By 5 eV that cross-section has risen further, to 39. The sphere's plasmon needs ε₁ near −3.5 and a small ε₂.", "The remaining notes are on the crystal's structure and ground state.", "The magnetic order is undecided, since the lowest states are too close to rank with confidence. DFT often gives a metal weak moments that the real one lacks, so this one's may not be real."]}, "run_times": {"this_property": ["r²SCAN single point with independent-particle optics (4 atoms, 15×15×15 k-mesh, 78 bands, k·p interpolation between the k-points, spin-polarised): 86 s on 4 vCPUs (AMD EPYC)."]}}